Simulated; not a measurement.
{"formula": "Ni4Pt5Zn", "space_group": "P4/mmm", "property": "plasma frequency and Fermi velocity", "method": {"name": "r²SCAN", "program": "The DFT code and BoltzTraP2 26.3.1", "known_error": "In our tests on 28 metals, its plasma frequencies missed the measured ones by 13% in the median and were mostly too high, most of all in the magnets Fe and FeSn, at 1.7 and 2.6 times the measured."}, "notes": ["BoltzTraP2 interpolated the bands from 420 irreducible k-points. The sums over the Fermi surface are at 300 K, without spin–orbit coupling. The plasma frequency is Drude's, unscreened. All electrons are taken to have one mean free path λ, which isn't calculated. Correlations that make electrons heavier are left out.", "These are the figures of the magnetic order that is given, and can change much with that order.", "The remaining notes are on the crystal's structure and ground state.", "r²SCAN can give a metal moments that are too large, or that the real one lacks, and can choose the wrong order."], "caution": "The crystal's structure or ground state is in some doubt; see the notes after the results.", "values": {"plasma_frequency_eV": 6.1, "rms_fermi_velocity_1e5_m_per_s": 4.92, "resistivity_times_mean_free_path_1e-16_ohm_m2": 8.26, "lowest_plasma_frequency_eV": 5.17, "highest_plasma_frequency_eV": 6.51, "resistivity_times_mean_free_path_along_best_axis_1e-16_ohm_m2": 6.81, "resistivity_times_mean_free_path_along_worst_axis_1e-16_ohm_m2": 14.4, "spin_polarisation_of_current_percent": 44}, "structure": {"cell": {"a": 2.737, "c": 17.804}, "sites": [["Ni", "2g", 0, 0, 0.099], ["Ni", "2g", 0, 0, 0.2971], ["Pt", "1c", 0.5, 0.5, 0], ["Pt", "2h", 0.5, 0.5, 0.1983], ["Pt", "2h", 0.5, 0.5, 0.3962], ["Zn", "1b", 0, 0, 0.5]], "relaxed_in": "r²SCAN", "starting_structure": "a calculated one from the Alexandria database"}, "ground_state": {"method": "r²SCAN", "program": "dft", "energy_above_hull_meV_per_atom": 13, "magnetic_order": "ferromagnetic", "kind_of_order_is_decided_in_this_method": false}, "notes_on_the_results": {"notes": ["The plasma frequency is 6.51 eV in the ab plane and 5.17 along c, with a root mean square of 6.10.", "The resistivity times λ is 6.81 × 10⁻¹⁶ Ω m² in the ab plane and 14.4 along c, with a harmonic mean of 8.26.", "The mean plasma frequency is 5.17 eV for the majority spin and 3.23 eV for the minority spin, which add in squares. In these sums the two spins have 0.17 and 0.62 states per eV and atom, with root-mean-square velocities of 9.01 and 2.94 × 10⁵ m/s. With one relaxation time, the current's spin polarisation is 44%, in favour of the majority spin.", "The remaining notes are on the crystal's structure and ground state.", "The magnetic order is undecided, since the lowest states are too close to rank with confidence."]}, "run_times": {"this_property": ["r²SCAN single point with band energies, 6 runs (10 atoms, 676 k-points, spin-polarised): from 17 s (bands at 77 k-points) to 34 s (bands at 320 k-points) on 16 vCPUs (AMD EPYC), summing to 2.6 min.", "BoltzTraP2, band interpolation and Boltzmann transport, 3 runs (10 atoms): from 45 s (35 bands, 180 irreducible k-points) to 59 s (36 bands, 420 irreducible k-points) on 4 vCPUs (AMD EPYC), summing to 2.7 min.", "Together these used 53 vCPU-minutes."]}}